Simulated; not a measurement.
{"formula": "SrVOSe2", "space_group": "C2/m", "property": "plasma frequency and Fermi velocity", "method": {"name": "r²SCAN", "program": "The DFT code and BoltzTraP2 26.3.1", "known_error": "In our tests on 28 metals, its plasma frequencies missed the measured ones by 13% in the median and were mostly too high, most of all in the magnets Fe and FeSn, at 1.7 and 2.6 times the measured."}, "notes": ["BoltzTraP2 interpolated the bands from 749 irreducible k-points. The sums over the Fermi surface are at 300 K, without spin–orbit coupling. The plasma frequency is Drude's, unscreened. All electrons are taken to have one mean free path λ, which isn't calculated. Correlations that make electrons heavier are left out.", "These are the figures of the magnetic order that is given, and can change much with that order.", "The remaining notes are on the crystal's structure and ground state.", "Without a U, r²SCAN can turn an insulating sulfide or selenide with moments into a metal, as r²SCAN did GaV₄S₈ in our tests, though most such metals had no gap in HSE06 either.", "r²SCAN can give a metal moments that are too large, or that the real one lacks, and can choose the wrong order."], "caution": "The crystal's structure or ground state is in some doubt; see the notes after the results.", "structure": {"cell": {"a": 11.821, "b": 3.844, "c": 8.598, "beta": 90}, "sites": [["Sr", "4i", 0.2303, 0, 0.6944], ["V", "2a", 0, 0, 0], ["V", "2d", 0, 0.5, 0.5], ["O", "4i", 0.3537, 0, 0.4488], ["Se", "4i", 0.0467, 0, 0.2968], ["Se", "4i", 0.3651, 0, 0.0358]], "relaxed_in": "r²SCAN", "starting_structure": "a calculated one, made by putting other elements into a structure from the Materials Project or the Crystallography Open Database and relaxing it with the learned potential PET-OMat"}, "values": {"plasma_frequency_eV": 1.74, "rms_fermi_velocity_1e5_m_per_s": 2.84, "resistivity_times_mean_free_path_1e-16_ohm_m2": 52.4, "lowest_plasma_frequency_eV": 0.91, "highest_plasma_frequency_eV": 2.27, "resistivity_times_mean_free_path_along_best_axis_1e-16_ohm_m2": 27.9, "resistivity_times_mean_free_path_along_worst_axis_1e-16_ohm_m2": 154, "spin_polarisation_of_current_percent": 23}, "ground_state": {"method": "r²SCAN", "program": "dft", "energy_above_hull_meV_per_atom": 98, "magnetic_order": "ferromagnetic", "kind_of_order_is_decided_in_this_method": false}, "notes_on_the_results": {"notes": ["The plasma frequency is 2.27 eV along b, 1.77 at 4° from the normal to the bc plane and 0.91 at 4° from c, with a root mean square of 1.74.", "The resistivity times λ is 27.9 × 10⁻¹⁶ Ω m² along b, 66.7 at 9° from the normal to the bc plane and 154 at 9° from c, with a harmonic mean of 52.4.", "The mean plasma frequency is 1.37 eV for the majority spin and 1.08 eV for the minority spin, which add in squares. In these sums the two spins have 0.25 and 0.03 states per eV and atom, with root-mean-square velocities of 2.35 and 5.55 × 10⁵ m/s. With one relaxation time, the current's spin polarisation is 23%, in favour of the majority spin.", "The remaining notes are on the crystal's structure and ground state.", "The magnetic order is undecided, since the lowest states are too close to rank with confidence."]}, "run_times": {"this_property": ["r²SCAN single point with band energies, 5 runs (10 atoms, 432 k-points, spin-polarised): from 30 s (bands at 112 k-points) to 41 s (bands at 749 k-points) on 16 vCPUs (AMD EPYC), summing to 2.9 min.", "BoltzTraP2, band interpolation and Boltzmann transport, 3 runs (10 atoms, 9 bands): from 4 s (295 irreducible k-points) to 5 s (112 irreducible k-points) on 4 vCPUs (AMD EPYC), summing to 13 s.", "Together these used 47 vCPU-minutes."]}}